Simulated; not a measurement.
{"formula": "ZnGeSb2", "space_group": "I-42d", "property": "lattice thermal conductivity", "of": {"temperature_K": 600}, "method": {"name": "the phonons' Boltzmann equation with three-phonon, four-phonon and isotope scattering, and wave-like tunnelling between branches, on forces from r²SCAN+rVV10", "program": "The DFT code, phono3py 4.13 and FourPhonon 1.3, with our own scripts for the force constants", "known_error": "In our test of r²SCAN near 300 K on 44 crystals that are bonded in three dimensions, it lay typically 13% above single crystals' measured values and 50% above polycrystals', and one in ten was off by a factor of 2."}, "notes": ["The crystal is taken as perfectly ordered, and any mixing of its elements on one kind of site, as in a solid solution, would usually lower the conductivity, and greatly if their masses differ widely.", "The conductivity is a mean over directions, for the perfect lattice as it is at 0 K, whether or not that survives to this temperature.", "The force constants were fitted to the forces in 140 randomly displaced supercells, without the long-range forces of Born charges, for which the crystal's gap in r²SCAN+rVV10 is too narrow.", "The strongest bonds set the cubic forces' share, which says little of a loosely held atom.", "The carriers' medians are weighted by the heat that each mode carries, and that of the free path needn't be the product of the other two. These medians follow whichever modes still carry the heat, so more scattering can raise them.", "Branches are counted from the lowest at each wavevector.", "The phonons' mesh has 1,210 wavevectors, and a listed mode's share of the heat is that of all its equivalent wavevectors together. The modes nearest Γ also stand for the longer waves that the mesh misses, so their shares, and those of the lowest frequencies, depend on the mesh. The four-phonon rates are sampled at random, so the lifetime and share of a mode that is scattered mostly that way can be far off.", "Tunnelling between branches is in the conductivity, and is left out of the shares of the heat and of the medians.", "The grains' walls are taken to scatter every phonon. The values by axis within one grain have the bulk crystal's tunnelling.", "Wavevectors q are in the reciprocal axes of the conventional cell.", "The values leave out spin–orbit coupling.", "The remaining notes are on the crystal's structure and ground state.", "With spin–orbit coupling a gap in r²SCAN+rVV10 is usually too narrow, so it needn't be nearer the real one than the gap without."], "caution": "The crystal's structure or ground state is in some doubt; see the notes after the results.", "structure": {"cell": {"a": 6.089, "c": 12.104}, "sites": [["Zn", "4a", 0, 0, 0], ["Ge", "4b", 0, 0, 0.5], ["Sb", "8d", 0.2455, 0.25, 0.125]], "relaxed_in": "r²SCAN+rVV10", "starting_structure": "a calculated one, made by putting other elements into a structure from the Materials Project or the Crystallography Open Database and relaxing it with the learned potential PET-OMat"}, "values": {"conductivity_W_per_m_K": 7.3, "conductivity_by_axis_W_per_m_K": {"a": 7.4, "b": 7.4, "c": 7.1}, "isotopically_pure_conductivity_W_per_m_K": 7.4, "conductivity_in_100_nm_grains_W_per_m_K": 3.7, "conductivity_by_axis_within_one_100_nm_grain_W_per_m_K": {"a": 3.8, "b": 3.8, "c": 3.5}, "frequency_below_which_heat_is_carried_in_100_nm_grains_cm-1": {"50%": 51, "90%": 105}, "percent_of_heat_by_the_lowest_three_branches_in_100_nm_grains": 54, "lattice_thermal_diffusivity_mm2_per_s": 5.0, "isochoric_heat_capacity_MJ_per_m3_K": 1.46, "heat_carriers": {"median_free_path_nm": 110, "median_speed_km_per_s": 2.2, "median_lifetime_ps": 50, "percent_of_heat_capacity_that_carries_half_the_heat": 0.99}, "frequency_below_which_heat_is_carried_cm-1": {"50%": 36, "90%": 81}, "percent_of_heat_by_frequency_cm-1": {"0 to 20": 23, "20 to 40": 36, "40 to 60": 20, "60 to 80": 11, "80 to 100": 5, "100 to 120": 2, "over 120": 3}, "percent_of_heat_by_branch": {"1": 26, "2": 27, "3": 22, "4": 3, "5": 3, "6": 4, "7 to 24": 16}, "modes_that_carry_the_most_heat": [{"branch": 3, "at": "q = (1/11, 0, 0)", "equivalent_wavevectors": 4, "frequency_cm-1": 19, "speed_km_per_s": 3.9, "lifetime_ps": 200, "percent_of_heat": 4.4}, {"branch": 3, "at": "q = (1/11, 0, 1/5)", "equivalent_wavevectors": 8, "frequency_cm-1": 31, "speed_km_per_s": 4.0, "lifetime_ps": 94, "percent_of_heat": 4.2}, {"branch": 1, "at": "q = (1/11, 0, 0)", "equivalent_wavevectors": 4, "frequency_cm-1": 12, "speed_km_per_s": 2.5, "lifetime_ps": 300, "percent_of_heat": 2.9}, {"branch": 2, "at": "q = (1/11, 0, 0)", "equivalent_wavevectors": 4, "frequency_cm-1": 13, "speed_km_per_s": 2.5, "lifetime_ps": 280, "percent_of_heat": 2.7}, {"branch": 3, "at": "q = (0, 0, 1/5)", "equivalent_wavevectors": 2, "frequency_cm-1": 21, "speed_km_per_s": 3.8, "lifetime_ps": 200, "percent_of_heat": 2.6}, {"branch": 2, "at": "q = (1/11, 0, 1/5)", "equivalent_wavevectors": 8, "frequency_cm-1": 19, "speed_km_per_s": 2.5, "lifetime_ps": 140, "percent_of_heat": 2.6}, {"branch": 3, "at": "q = (1/11, 1/11, 0)", "equivalent_wavevectors": 4, "frequency_cm-1": 30, "speed_km_per_s": 4.0, "lifetime_ps": 110, "percent_of_heat": 2.4}, {"branch": 1, "at": "q = (1/11, 0, 1/5)", "equivalent_wavevectors": 8, "frequency_cm-1": 14, "speed_km_per_s": 1.9, "lifetime_ps": 250, "percent_of_heat": 2.4}], "heat_capacity_weighted_anharmonic_linewidth_percent_of_frequency": 1.6, "cubic_forces_at_classical_thermal_displacements_percent_of_harmonic": 25, "four_phonon_percent_of_heat_carrying_phonons_scattering": 24, "tunnelling_percent_of_conductivity": 2}, "ground_state": {"method": "r²SCAN+rVV10", "program": "dft", "energy_above_hull_meV_per_atom": 15, "magnetic_order": "none"}, "notes_on_the_results": {"notes": ["The conductivity would be 35% higher without four-phonon scattering, and unchanged in the relaxation-time approximation.", "Our own correction for the longest sound waves, which phono3py's mesh samples poorly, gives 13% of the conductivity.", "Tunnelling isn't calculated again for the mean values without four-phonon scattering, with one isotope of each element and in grains, but is held at 0.16 W/(m K).", "By the fitted force constants, the lowest optical mode at Γ is 52 cm⁻¹, moving the atoms mostly perpendicular to c, with 59% of its kinetic energy on Sb, 28% on Zn and 13% on Ge; and the lowest mode of the waves that double the cell, at q = (1/2, 1/2, 0), is 41 cm⁻¹, with 62% of its kinetic energy on Sb, 23% on Zn and 16% on Ge.", "A separate calculation of its harmonic spectrum, by frozen waves, found no imaginary mode at its own wavevectors.", "The remaining notes are on the crystal's structure and ground state.", "In r²SCAN+rVV10, a gap as narrow as this crystal's is often half the real one, or less."]}, "run_times": {"this_property": ["Drawing of randomly displaced supercells: 1 s on 4 vCPUs (AMD EPYC).", "r²SCAN+rVV10 single point, 144 runs: from 13 s (24 atoms, 32 k-points) to 2.2 min (40 atoms, 60 k-points) on 16 vCPUs, summing to 66 min.", "phono3py and FourPhonon, phonon Boltzmann transport with three-phonon scattering and randomly sampled four-phonon processes, after a fit of force constants to given forces (8 atoms, 1,210 three-phonon q-points): 3.7 min on 16 vCPUs (Intel Xeon).", "Together these used 19 vCPU-hours."]}}